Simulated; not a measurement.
{"formula": "Cs2KInCl6", "space_group": "Fm-3m", "property": "spin–orbit splittings at the band edges", "method": {"name": "r²SCAN with spin–orbit coupling", "program": "dft", "known_error": "In our tests on 11 semiconductors with no atom heavier than tellurium, r²SCAN's split-off energies were typically 5% under the measured ones (in Carrier and Wei, arXiv:cond-mat/0403409), while its gaps are usually too narrow, and its spin splittings have had only one test against measurement (Sakano et al., arXiv:1205.3005)."}, "notes": ["The bands, and so the gap, were made self-consistent with spin–orbit coupling, with no atom moved.", "The crystal has an inversion, which with time reversal keeps every level twofold, so no band's spins are split.", "The remaining notes are on the crystal's structure and ground state.", "The gap of a halide in r²SCAN+rVV10 is typically 25 to 35% too narrow, by our tests."], "values": {"r²SCAN_gap_without_the_coupling_eV": 4.39, "r²SCAN_gap_with_the_coupling_eV": 4.37, "valence_top_at": "Γ", "conduction_bottom_at": "Γ", "valence_split_off_energy_eV": 0.065, "valence_spin_splitting_meV": 0, "valence_spin_splitting_coefficient_α_eV_Å": 0, "conduction_spin_splitting_meV": 0, "conduction_spin_splitting_coefficient_α_eV_Å": 0}, "structure": {"cell": {"a": 10.859}, "sites": [["Cs", "8c", 0.25, 0.25, 0.25], ["K", "4a", 0, 0, 0], ["In", "4b", 0.5, 0.5, 0.5], ["Cl", "24e", 0.2688, 0, 0]], "relaxed_in": "r²SCAN+rVV10", "starting_structure": "a calculated one from the Materials Project"}, "ground_state": {"method": "r²SCAN+rVV10", "program": "dft", "energy_above_hull_meV_per_atom": 0, "magnetic_order": "none"}, "notes_on_the_results": {"notes": ["Without the coupling, the valence edge at Γ is a threefold level. With it, the edge there is fourfold, counting spins, and a twofold level lies 65 meV lower, which is the split-off energy.", "Without the coupling, the conduction edge isn't a threefold level that lies clear of the other bands, so it gets no split-off energy."]}, "run_times": {"this_property": ["r²SCAN single point, 2 runs (10 atoms): 6 s (3×3×3 k-mesh) and 9 s (5×5×5 k-mesh) on 4 vCPUs (Intel Xeon).", "r²SCAN single point with band energies, 2 runs (10 atoms, 3×3×3 k-mesh): 6 s (bands at 2 k-points) and 9 s (bands at 20 k-points) on 4 vCPUs (Intel Xeon).", "r²SCAN+SOC single point with band energies (10 atoms, 3×3×3 k-mesh, with a search for the band edges over many further k-points): 5 s on 16 vCPUs (Intel Xeon).", "Together these used 3.3 vCPU-minutes."]}}